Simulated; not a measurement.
{"formula": "BeAlSiO4(OH)", "space_group": "P2_1/c", "property": "the volume at which its energy is least, and the bulk modulus", "method": {"name": "AFQMC on the volume, starting from the crystal as relaxed in r²SCAN", "program": "Our DFT code; VASP 6.6.1", "by_quantity": ["bulk modulus: AFQMC, under hydrostatic pressure; in a supercell of 36 atoms, carried to the infinite crystal by the RPA", "volume: AFQMC; in a supercell of 36 atoms, carried to the infinite crystal by the RPA"], "in_general": "Auxiliary-field quantum Monte Carlo (AFQMC), without a constraint, in a supercell of up to 168 electrons, carried to the infinite crystal by Hartree–Fock and the random-phase approximation (RPA). It takes three volumes, without vibrations. For twelve simple crystals its volumes lay 0.9% above the measurements in Goldzak et al. (2022) on average, and r²SCAN's 1.2%. Its bulk moduli missed by 2% (at most 8%), and r²SCAN's by 3%. Our DFT code does the random walk, with harder atomic datasets than a ground state's, at their own cutoff. VASP gives Hartree–Fock and the RPA. Our own scripts choose the supercells, extrapolate in the basis and the k-mesh, and add the parts.", "caveats": ["Our DFT code calculated the energy by auxiliary-field quantum Monte Carlo (AFQMC) at 7.84, 8.67 and 9.58 Å³ per atom, in a supercell of 36 atoms at one k-point, with a basis made from PBEsol's orbitals. VASP carried it to the infinite crystal by the random-phase approximation (RPA) on Hartree–Fock orbitals. The cell's shape changes as it does under a slight pressure in r²SCAN. At each volume, r²SCAN relaxed the atoms.", "The errors are judged from the walk's noise, and from our tests on other crystals against measurements and in larger supercells.", "Correlation in the outer cores of Al and As is left out here, and in tests with the RPA that omission enlarged three compounds' volumes by 0.7 to 2.5%."]}, "notes": ["Our DFT code calculated the energy by auxiliary-field quantum Monte Carlo (AFQMC) at 7.84, 8.67 and 9.58 Å³ per atom, in a supercell of 36 atoms at one k-point, with a basis made from PBEsol's orbitals. VASP carried it to the infinite crystal by the random-phase approximation (RPA) on Hartree–Fock orbitals. The cell's shape changes as it does under a slight pressure in r²SCAN. At each volume, r²SCAN relaxed the atoms.", "The errors are judged from the walk's noise, and from our tests on other crystals against measurements and in larger supercells. The curve's shape is r²SCAN's: the volume takes only its slope from AFQMC, and the bulk modulus its curvature too."], "values": {"volume_by_AFQMC_in_Å³_per_atom": 8.73, "correction_by_AFQMC_to_the_volume_in_%": 0.7, "bulk_modulus_by_AFQMC_in_GPa": 156}, "structure": {"cell": {"a": 4.632, "b": 14.327, "c": 4.778, "beta": 100.27}, "sites": [["Be", "4e", 0.043, 0.1989, 0.3263], ["Al", "4e", 0.4574, 0.555, 0.2486], ["H", "4e", 0.5119, 0.2046, 0.4776], ["Si", "4e", 0.0362, 0.6003, 0.6771], ["O", "4e", 0.0261, 0.7002, 0.8435], ["O", "4e", 0.1517, 0.6229, 0.3789], ["O", "4e", 0.2631, 0.5324, 0.8815], ["O", "4e", 0.2891, 0.0532, 0.8991], ["O", "4e", 0.3789, 0.1681, 0.3416]], "relaxed_in": "r²SCAN", "starting_structure": "a measured one from the Crystallography Open Database"}, "notes_on_the_results": {"notes": ["Volume by AFQMC: 8.73 ± 0.10 Å³ per atom, with the atoms at rest, which is 0.7% larger than r²SCAN's 8.67. The difference is no more than the error, so it doesn't settle which volume is the larger.", "Bulk modulus by AFQMC: 156 ± 10 GPa, at that volume. On the same path r²SCAN gives 154 GPa, at its own volume.", "From the smallest volume to the largest, AFQMC's energy changes by −15 meV per atom, and r²SCAN's by −3. Of AFQMC's, Hartree–Fock gives 4, the RPA's correlation 10 and the walk −28.", "Found in the same way, and set against r²SCAN's, the volume with Hartree–Fock alone is about the same, and with the RPA on Hartree–Fock orbitals it is about 1% smaller."], "on_the_method": {"uncertainty_of_the_calculation": {"bulk modulus": "10 GPa", "volume": "0.1 Å³ per atom"}}}, "run_times": {"this_calculation": ["Our DFT code, PBEsol ground state (36 atoms, 9 k-points): 8 s on 4 vCPUs (AMD EPYC).", "Our DFT code, r²SCAN relaxation in a fixed cell, 7 runs (36 atoms, 120 k-points): from 48 s (2 steps) to 3.3 min (8 steps) on 16 vCPUs, summing to 13 min.", "Our DFT code, free-projection AFQMC energy with its PBEsol orbitals, 3 runs (36 atoms, 1 k-point, 160 correlated electrons, 520 orbitals, statistical error of 0.4 meV per atom): 1.8 to 3.2 h each on 60 vCPUs, summing to 7.1 h."]}}